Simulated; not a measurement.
{"formula": "Zr3RhIr2Ga3", "space_group": "P-62m", "property": "plasma frequency and Fermi velocity", "method": {"name": "r²SCAN", "program": "The DFT code and BoltzTraP2 26.3.1", "known_error": "In our tests on 28 metals, its plasma frequencies missed the measured ones by 13% in the median and were mostly too high, most of all in the magnets Fe and FeSn, at 1.7 and 2.6 times the measured."}, "notes": ["BoltzTraP2 interpolated the bands from 294 irreducible k-points. The sums over the Fermi surface are at 300 K, without spin–orbit coupling. The plasma frequency is Drude's, unscreened. All electrons are taken to have one mean free path λ, which isn't calculated. Correlations that make electrons heavier are left out."], "values": {"plasma_frequency_eV": 3.46, "rms_fermi_velocity_1e5_m_per_s": 4.11, "resistivity_times_mean_free_path_1e-16_ohm_m2": 18.7, "lowest_plasma_frequency_eV": 2.34, "highest_plasma_frequency_eV": 5.0, "resistivity_times_mean_free_path_along_best_axis_1e-16_ohm_m2": 10.5, "resistivity_times_mean_free_path_along_worst_axis_1e-16_ohm_m2": 30.6}, "structure": {"cell": {"a": 7.226, "c": 3.395}, "sites": [["Zr", "3f", 0.3983, 0, 0], ["Rh", "1a", 0, 0, 0], ["Ir", "2d", "1/3", "2/3", 0.5], ["Ga", "3g", 0.733, 0, 0.5]], "relaxed_in": "r²SCAN", "starting_structure": "a calculated one from the Open Quantum Materials Database"}, "ground_state": {"method": "r²SCAN", "program": "dft", "energy_above_hull_meV_per_atom": 0, "magnetic_order": "none"}, "notes_on_the_results": {"notes": ["The plasma frequency is 2.34 eV in the ab plane and 5.00 along c, with a root mean square of 3.46. On their own k-mesh, these sums have 0.46 states per eV and atom at the Fermi level.", "The resistivity times λ is 30.6 × 10⁻¹⁶ Ω m² in the ab plane and 10.5 along c, with a harmonic mean of 18.7."]}, "run_times": {"this_property": ["r²SCAN single point with band energies, 2 runs (9 atoms, 432 k-points): 22 s (bands at 64 k-points) and 28 s (bands at 120 k-points) on 4 vCPUs (AMD EPYC).", "r²SCAN single point with band energies, 3 runs (9 atoms, 432 k-points): from 14 s (bands at 294 k-points) to 21 s (bands at 320 k-points) on 16 vCPUs (AMD EPYC), summing to 50 s.", "BoltzTraP2, band interpolation and Boltzmann transport, 3 runs (9 atoms, 6 bands): from 4 s (120 irreducible k-points) to 5 s (294 irreducible k-points) on 4 vCPUs (AMD EPYC), summing to 14 s.", "Together these used 18 vCPU-minutes."]}}